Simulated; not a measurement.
{"what": "One Xe atom of 4 eV hits bare Pt(111), at 45° from the normal, as an ion from a plasma would", "aimed_at": "point 8 of an evenly scattered sequence, travelling at 143° from the x axis", "series": "Other records change one of the energy, the projectile, the angle, the aim and the surface.", "method": "Born–Oppenheimer dynamics on r²SCAN forces from plane-wave PAW DFT in VASP, at a cutoff of 400 eV, with the PAW files Pt and Xe_GW, the Γ point, Gaussian smearing of 0.2 eV and no dipole correction. Our script moved the atoms by velocity Verlet, with a varying time step. The slab was relaxed in r²SCAN, to forces of 0.02 eV/Å, and starts at rest, with no thermal or zero-point motion. The Xe arrives as a neutral atom with 4 eV far from the surface, and stands for an ion that has been neutralised on its way in. The atoms at the slab's back are on weak springs, with friction and a mass of at least 16 daltons, so that they take up the shock as a deep solid would. Atoms over 5.5 Å to the side of the first contact have a weaker friction, which takes up what would have spread sideways, unless the projectile has touched them or they're off their sites. Spin-polarised states are tried as atoms come loose, but only for H and for those with two or more unpaired electrons when free, and not always for fast ones, which can be taken out from 1 Å beyond a bond's length. If a trial's state is lower, and the atom or group that gains the moment is loose, that gets the difference back as motion, having been pulled back by too high a state. Otherwise the difference is lost. Whatever comes clear of the slab is taken out of the cell, and its energy is corrected for the rest of its way by calculating it and the slab apart. The run ends 60 fs after the last atom had 1 eV or was on its way out, or at a limit of time or steps. It goes on for up to 510 fs after the hardest collision while a halogen, or a projectile heavier than He, is driven in and most of the energy is potential, since it may then rebound. If a bond has changed, an atom other than H is over 2 Å from its place, or the slab has gained or lost an atom, it's then relaxed with its back held, which is a sudden quench.", "surface": "The slab was cut from the bulk crystal, with 5 atomic layers. The lowest 2 are held at the bulk's places. For this impact it was repeated sideways, to 2.33 times the area. The cell is Pt₁₄₀, over 187 Å², and 9.0 Å thick. Here only 28 atoms count as its back, and the rest are free.", "known_errors": "This is one trajectory, and no yield or mean. The first collision changes smoothly with the aim and the energy, but what leaves and what damage stays can change wholly with a shift of a few tenths of an Å, as a real surface's vibrations would bring. The surface is undamaged, where one under a plasma is soon disordered. The electrons stay in their ground state, so an ion's neutralisation energy and any heating of the electrons are left out. The usual cells' sizes and frictions were tested with the learned potential NEP89 and a ZBL repulsion, on 780 impacts of Ar at 25 to 75 eV on 13 surfaces, against cells of about 800 to 1,500 atoms, which for the amorphous ones were wider but no deeper. The projectile's fate was the same in 97%, and the energy that it kept differed by a mean 0.4% of the impact's. Where either cell lost an atom off its top, both lost as many in about 70%. The counts of broken bonds differed by 28% of their mean. In r²SCAN this method passed our check against measured scattering and trapping of noble gases on Pt and W, which doesn't test damage or sputtering. For Xe of 4 to 14 eV on Pt(111), the 89 of 96 trajectories that left at the measured angles lost a mean 47% of their energy, against 53% measured at 800 K (Rettner, Barker and Bethune, Phys. Rev. Lett. 67, 2183 (1991), read off a later replot). Their mean error was 11% of the loss, and 34% of its larger changes, of which 94% had the right sign. That met the mark that we had set beforehand. Of He atoms of 8, 15 and 25 eV on W(100), in a narrower cell of 64 atoms with the c(2×2) reconstruction, 0 of 32, 4 of 32, 9 of 32 weren't reflected, which a thin slab and a short run overstate, against 1%, 6%, 20% measured (van Gorkum and Kornelsen, Radiat. Eff. 52, 25 (1980)). That met the mark that we had set beforehand.", "depths": "Depths count down from the host's top, which is the highest atom of its own elements in the slab at rest, outside any loose molecule, and are negative above that. Bonds are judged by distance.", "first_atoms_near_the_line_of_flight_in_r²SCAN": [{"atom": "Pt", "depth_Å": 0.0, "off_the_line_by_Å": 1.4, "bonded_to": "9 Pt", "its_shortest_bond_Å": 2.77, "Bader_charge_e": -0.05}, {"atom": "Pt", "depth_Å": 0.0, "off_the_line_by_Å": 1.12, "bonded_to": "9 Pt", "its_shortest_bond_Å": 2.77, "Bader_charge_e": -0.05}, {"atom": "Pt", "depth_Å": 0.0, "off_the_line_by_Å": 1.98, "bonded_to": "9 Pt", "its_shortest_bond_Å": 2.77, "Bader_charge_e": -0.05}, {"atom": "Pt", "depth_Å": 2.33, "off_the_line_by_Å": 1.44, "bonded_to": "12 Pt", "its_shortest_bond_Å": 2.78, "Bader_charge_e": 0.04}], "outcome_in_r²SCAN": "The Xe is reflected, and keeps 2.40 eV (59.9% of its energy). Nothing else leaves within 509 fs. No bond is left broken or new.", "the_trajectory_in_r²SCAN": {"fs": 509, "steps": 90, "the_projectile's_greatest_depth_Å": -1.94, "its_closest_approaches_Å": {"Pt": 2.45}, "what_came_clear": [{"what": "Xe", "through": "the top", "clear_after_fs": 449, "kinetic_energy_far_away_eV": 2.4, "degrees_from_the_normal": 57, "turned_by_degrees": 78, "cost_of_the_rest_of_its_way_when_taken_out_eV": 0.03}], "greatest_kinetic_energy_of_one_of_the_slab's_atoms_eV": {"Pt": {"in_the_trajectory": 0.3, "from_a_head-on_collision_of_two_free_atoms": 3.85}}, "where_the_energy_is_at_the_end_eV": {"the_motion_of_all_that_left": 2.4, "the_motion_of_all_that_stayed": 0.48, "potential_energy": 0.66, "taken_up_by_friction": 0.45, "lost_by_the_total's_error": 0.01}, "some_steps": {"columns": ["fs", "the projectile's depth, Å", "its kinetic energy, eV", "its nearest atom, Å", "the slab's kinetic energy, eV", "the potential energy, eV"], "rows": [[1.3, -4.32, 4.06, "Pt 4.44", 0.0, -0.06], [27.2, -3.86, 4.09, "Pt 3.96", 0.0, -0.1], [53.7, -3.4, 4.11, "Pt 3.52", 0.0, -0.12], [80.2, -2.93, 4.01, "Pt 3.16", 0.0, -0.02], [107.4, -2.48, 3.59, "Pt 2.87", 0.01, 0.4], [136.8, -2.1, 2.65, "Pt 2.55", 0.11, 1.23], [160.8, -1.95, 1.96, "Pt 2.45", 0.39, 1.65], [172.8, -1.94, 1.9, "Pt 2.45", 0.56, 1.54], [244.8, -2.48, 2.47, "Pt 2.98", 0.46, 1.04], [316.8, -3.27, 2.54, "Pt 3.57", 0.5, 0.87], [352.8, -3.67, 2.51, "Pt 4.02", 0.75, 0.62], [424.8, -4.45, 2.45, "Pt 4.57", 0.8, 0.47], [466.8, null, null, null, 0.46, 0.76], [508.8, null, null, null, 0.48, 0.66]]}}, "the_hardest_collision": {"about": "The step with the greatest force on the projectile, before anything had left. Its potential energy counts from the slab at rest and the projectile far away, and is a single point in each method on r²SCAN's structures. ", "fs": 160.8, "depth_Å": -1.95, "nearest_atom": "Pt", "distance_Å": 2.45, "r²SCAN_force_eV_per_Å": 4.7, "the_projectile's_kinetic_energy_eV": 1.96, "potential_energy_eV": {"r²SCAN": 1.65, "r²SCAN+rVV10": 1.32, "PBEsol": 1.11, "RPBE": 2.44}, "the_methods'_spread": "1.33 eV, which is 33% of the impact's energy", "potential_energy_in_tests_eV": {"r²SCAN with a cutoff of 600 eV": 1.65}}, "starting_structure": {"about": "36 atoms at and beneath the first contact, relaxed in r²SCAN. All places are in Cartesian Å, with x and y from the aim, and z from the host's top. The line of flight crosses x = y = 0 at z = 2.00.", "cell": [[14.422, 2.776, 0.0], [-9.615, 11.102, 0.0], [0.0, 0.0, 23.0]], "atoms": ["Pt 0.88 -1.75 0.00", "Pt -1.52 -0.36 0.00", "Pt 3.29 -3.14 0.00", "Pt -1.52 2.41 0.00", "Pt 3.29 2.41 0.00", "Pt 0.88 -4.53 0.00", "Pt -3.92 1.02 0.00", "Pt 5.69 1.02 0.00", "Pt 3.29 -5.92 0.00", "Pt 0.89 1.02 0.00", "Pt 3.29 -0.37 0.00", "Pt -1.52 -3.14 0.00", "Pt 0.89 3.80 0.00", "Pt -3.92 -1.75 0.00", "Pt 5.69 -1.75 0.00", "Pt -1.52 -5.91 0.00", "Pt 0.09 -0.36 -2.33", "Pt 2.49 -1.75 -2.33", "Pt 2.49 1.02 -2.33", "Pt 0.08 -3.14 -2.33", "Pt 0.08 2.41 -2.33", "Pt -2.32 -1.75 -2.33", "Pt -2.32 1.03 -2.33", "Pt 4.89 -0.36 -2.33", "Pt 2.49 -4.52 -2.33", "Pt 2.49 3.80 -2.33", "Pt 4.89 -3.14 -2.33", "Pt -2.32 -4.52 -2.33", "Pt 4.89 2.41 -2.33", "Pt 0.09 -5.91 -2.33", "Pt 1.69 -0.36 -4.62", "Pt -0.72 -1.75 -4.62", "Pt -0.72 1.03 -4.62", "Pt 1.69 -3.13 -4.62", "Pt 1.69 2.42 -4.62", "Pt 4.09 -1.75 -4.62"]}, "run_times": ["r²SCAN relaxation in VASP (140 atoms): 4,048 s on 32 vCPUs (AMD EPYC).", "single points of a free atom or molecule in VASP, in several spin states (r²SCAN), 2 runs (1 atoms): 43 to 139 s each on 16 vCPUs (AMD EPYC).", "a leg of a r²SCAN trajectory in VASP, 2 runs (141 atoms): 1,393 to 12,138 s each on 32 vCPUs (Intel Xeon).", "single points in VASP (r²SCAN, r²SCAN+rVV10, PBEsol, RPBE), 2 runs (140 to 141 atoms): 1,139 to 1,283 s each on 32 vCPUs (AMD EPYC, Intel Xeon).", "single points of a free atom or molecule in VASP, in several spin states (r²SCAN, r²SCAN+rVV10, PBEsol, RPBE) (1 atoms): 111 s on 16 vCPUs (AMD EPYC).", "r²SCAN single point in VASP, with Bader's charges by critic2 (140 atoms): 1,088 s on 32 vCPUs (Intel Xeon).", "single point in VASP (r²SCAN), 2 runs (140 to 141 atoms): 1,710 to 1,858 s each on 32 vCPUs (AMD EPYC)."]}